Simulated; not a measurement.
{"formula": "C18H12CuIN6S2", "space_group": "P-1", "property": "orbital make-up of the electronic states", "method": {"name": "r²SCAN+rVV10, with Löwdin's projections of the states", "program": "our DFT code", "known_error": "In our tests on 61 crystals, our DFT code and VASP agreed within 0.05 eV on a centre and 1 point on a share nine times in ten, but another choice of orbitals often changes a share by 10 to 60% of itself, and typically moves a centre by 0.1 eV, or by 0.3 for an early metal's d and 0.7 for a metal's p."}, "notes": ["Our DFT code projects the states on free atoms' orbitals, made orthogonal by Löwdin's method, and our own script averages over energy, so counts and shares are approximate.", "A shell's centre is the mean energy of the middle 80% of its filled states, over all its element's atoms, and its marks are the means around their 10% and 90% points. Its count includes its share of the bonds, so a formally empty shell has one too.", "What a shell has below the lowest energy that is counted, as in the 2s bands of N, O and F, is left out, so its count can be short.", "Energies are from the valence-band top, and states are counted down to −12 eV. A shell may have gaps between its marks, so its centre is a mean and needn't be a level. Weight in a distant band can pull a mark far out, and the centre too.", "The shares of the highest filled and the lowest empty state are means over any states that are degenerate with them. Those within 0.3 eV can differ, since a flatter band nearby can outweigh that state.", "The rest of the states lies in shells that aren't named, such as most elements' outer s, or in no orbital, as between the atoms. Most metals' empty p shells aren't projected on, so their neighbours' counts and shares take in part of that weight.", "These states are calculated without spin–orbit coupling, which would split I 5p.", "The remaining notes are on the crystal's structure and ground state.", "r²SCAN binds monovalent Cu in halides too weakly against divalent Cu and the metal, by 0.3 to 0.5 eV for each Cu atom in our tests against measurement. So it makes the real CuCl, CuBr and CuI unstable, and halides with less Cu too stable.", "r²SCAN+rVV10 puts Cu's and Ag's filled d levels too high, so such a compound's gap is typically 0.6 to 1.1 eV too narrow, and can close."], "structure": {"cell": {"a": 8.398, "b": 10.652, "c": 11.77, "alpha": 99.32, "beta": 107.79, "gamma": 96.82}, "sites": [["Cu", "2i", 0.1124, 0.074, 0.0987], ["C", "2i", 0.051, 0.3199, 0.2124], ["C", "2i", 0.0588, 0.6837, 0.5091], ["C", "2i", 0.0581, 0.4522, 0.2405], ["C", "2i", 0.1016, 0.7653, 0.4384], ["C", "2i", 0.1297, 0.5301, 0.1788], ["C", "2i", 0.1847, 0.339, 0.0708], ["C", "2i", 0.1944, 0.4727, 0.0913], ["C", "2i", 0.2245, 0.9216, 0.2847], ["C", "2i", 0.2686, 0.7793, 0.4366], ["C", "2i", 0.2703, 0.5465, 0.0195], ["C", "2i", 0.3228, 0.639, 0.5645], ["C", "2i", 0.3208, 0.6805, 0.051], ["C", "2i", 0.3334, 0.8642, 0.3673], ["C", "2i", 0.3564, 0.5455, 0.8546], ["C", "2i", 0.3895, 0.7388, 0.9754], ["C", "2i", 0.4449, 0.0276, 0.2391], ["C", "2i", 0.4378, 0.0268, 0.6816], ["C", "2i", 0.4931, 0.1098, 0.6168], ["N", "2i", 0.1142, 0.2634, 0.1292], ["N", "2i", 0.1685, 0.6197, 0.5737], ["N", "2i", 0.2773, 0.0013, 0.2209], ["N", "2i", 0.2906, 0.4783, 0.9201], ["N", "2i", 0.3793, 0.7148, 0.5004], ["N", "2i", 0.4067, 0.672, 0.8746], ["H", "2i", -0.0102, 0.2551, 0.2549], ["H", "2i", 0.002, 0.4914, 0.307], ["H", "2i", 0.008, 0.815, 0.3875], ["H", "2i", 0.0691, 0.3323, 0.4864], ["H", "2i", 0.088, 0.9031, 0.2653], ["H", "2i", 0.1296, 0.6332, 0.1955], ["H", "2i", 0.2346, 0.2912, 0.0042], ["H", "2i", 0.3102, 0.738, 0.1321], ["H", "2i", 0.3048, 0.0034, 0.6722], ["H", "2i", 0.4318, 0.8425, 0.9955], ["H", "2i", 0.406, 0.1538, 0.5535], ["H", "2i", 0.4843, 0.0941, 0.1879], ["S", "2i", 0.3675, 0.4424, 0.7228], ["S", "2i", 0.4843, 0.5615, 0.6441], ["I", "2i", 0.1903, 0.022, 0.8961]], "relaxed_in": "r²SCAN+rVV10", "starting_structure": "a measured one from the Crystallography Open Database"}, "values": {"filled_shells": {"Cu 3d": {"electrons_per_atom": 9.7, "centre_eV": -0.95, "lower_mark_eV": -3.0, "upper_mark_eV": -0.1}, "C 2p": {"electrons_per_atom": 2.4, "centre_eV": -6.32, "lower_mark_eV": -9.5, "upper_mark_eV": -3.0}, "N 2p": {"electrons_per_atom": 3.3, "centre_eV": -5.05, "lower_mark_eV": -9.0, "upper_mark_eV": -2.3}, "H 1s": {"electrons_per_atom": 0.6, "centre_eV": -7.16, "lower_mark_eV": -9.5, "upper_mark_eV": -4.6}, "S 3p": {"electrons_per_atom": 3.8, "centre_eV": -4.29, "lower_mark_eV": -7.8, "upper_mark_eV": -1.8}, "I 5p": {"electrons_per_atom": 5.6, "centre_eV": -2.17, "lower_mark_eV": -3.5, "upper_mark_eV": -0.4}}, "shares_within_0.3_eV_of_the_valence_band_top_percent": {"Cu 3d": 70, "I 5p": 13, "N 2p": 7, "C 2p": 4, "H 1s": 1, "the rest": 5}, "shares_within_0.3_eV_of_the_conduction_band_bottom_percent": {"C 2p": 70, "N 2p": 24, "Cu 3d": 1, "the rest": 4}, "shares_of_the_highest_filled_state_percent": {"Cu 3d": 62, "I 5p": 29, "N 2p": 3, "C 2p": 1, "H 1s": 1, "the rest": 3}, "shares_of_the_lowest_empty_state_percent": {"C 2p": 70, "N 2p": 24, "Cu 3d": 1, "the rest": 4}}, "ground_state": {"method": "r²SCAN+rVV10", "program": "our DFT code", "energy_above_hull_meV_per_atom": 252, "magnetic_order": "none"}, "run_times": {"this_property": ["Our DFT code, r²SCAN+rVV10 single point with density of states (80 atoms, 36 k-points, 210-point k-mesh for the density of states): 7.0 min on 16 vCPUs (AMD EPYC)."]}}